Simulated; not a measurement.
{"material": "amorphous Ge₀.₉Hf₀.₁O₁.₂₂N₀.₅₂ on 4H-SiC", "family": "amorphous insulators on GaN and silicon carbide", "design": {"channel": "4H-SiC", "host": "Ge", "guest": "Hf", "share": 0.1, "nitrogen": 0.3}, "what": "one cell of amorphous Ge₀.₉Hf₀.₁O₁.₂₂N₀.₅₂", "formula": "Hf4Ge38N22O51", "method": "Quenched from the melt with the learned potential PET-MAD, which also gave the vibrations, and relaxed with its cell in r²SCAN (our DFT code). The gap with vibrations is from one snapshot, so its difference from the gap at rest is noisy. A gap is at Γ. It passes over one filled level for every 20 anions, and up to as many empty ones that are spread over fewer than ten atoms. The optical permittivity is from r²SCAN in VASP.", "check_against_measurements": {"summary": "Barriers for holes were compared with 18 photoemission values from three groups, mostly of simple oxides on GaN. A change of insulator within one group's values was 0.63 eV off, against 1.03 eV for predicting no change, but among the metal oxides alone it was hardly better than predicting no change. Barriers for electrons failed the same check (1.6 eV off, no better than no change), and oxynitrides, the interface's own dipole and the other properties are unchecked.", "properties": {"barrier for holes": {"bar": "missed, with an error in a change of 0.63 eV, where 0.5 was allowed and predicting no change gives 1.03", "least_change_taken_as_resolved": "0.65 eV"}}, "failed": {"barrier for electrons": "an error in a change of 1.63 eV, against a bar of 0.50 and 1.60 for predicting no change"}}, "caveats": ["By our own rule, a cell is partly crystallised if its cations' strongest Bragg peak is over half a perfect crystal's. Glassy ones have 0.15 to 0.4 of it, and some lie between.", "The hybrid's gaps of these glasses can miss those of real films by about 2 eV either way. Silica's is 9.9 eV against a measured 8.9 (Afanas'ev and Stesmans, 2000), and MgO's barriers on GaN are 2.3 eV for holes and 0.1 for electrons, against a measured 1.2 and 2.8 (Supardan and colleagues, 2019)."], "caution": "Some of these results are doubtful; see the notes after them.", "quench_ps": 14.1, "partly_crystallised": false, "density_g_cm3": 4.41, "optical_permittivity_zz": 3.441, "gap_ev": {"r2scan": 2.684, "hse06": 3.654, "dielectric_dependent_pbe0": 4.76, "dielectric_dependent_pbe0_with_vibrations": 4.25}, "cations": {"Ge": {"anions_around": 4.026, "median_bond_angstrom": 1.802}, "Hf": {"anions_around": 5.5, "median_bond_angstrom": 2.051}}, "largest_force_left_ev_angstrom": 0.026, "structure_from_learned_potential": {"lattice_angstrom": [[12.054, 0.0, 0.0], [0.0, 12.054, 0.0], [0.0, 0.0, 12.054]], "sites_fractional": [["Ge", 0.1176, 0.199, 0.7721], ["O", 0.6295, 0.9747, 0.8185], ["O", 0.9704, 0.1614, 0.7886], ["O", 0.3971, 0.0079, 0.7876], ["N", 0.2126, 0.8794, 0.8961], ["O", 0.6212, 0.6831, 0.0273], ["Ge", 0.0677, 0.6242, 0.0513], ["Ge", 0.907, 0.2434, 0.205], ["N", 0.3441, 0.3649, 0.3846], ["Ge", 0.7792, 0.1724, 0.4107], ["N", 0.6089, 0.9949, 0.1461], ["O", 0.036, 0.7331, 0.3212], ["Ge", 0.5855, 0.2995, 0.0465], ["Hf", 0.762, 0.865, 0.7218], ["O", 0.7007, 0.3783, 0.0834], ["O", 0.7808, 0.5322, 0.2664], ["O", 0.0279, 0.5416, 0.921], ["Ge", 0.292, 0.7538, 0.8412], ["O", 0.3774, 0.46, 0.7729], ["O", 0.6841, 0.1892, 0.7563], ["Ge", 0.2777, 0.5958, 0.1508], ["Ge", 0.6501, 0.5286, 0.321], ["N", 0.2588, 0.8468, 0.3144], ["O", 0.9318, 0.3223, 0.5868], ["Ge", 0.0985, 0.4151, 0.1905], ["Ge", 0.6858, 0.6, 0.6591], ["O", 0.669, 0.5579, 0.7995], ["N", 0.4194, 0.8251, 0.8978], ["O", 0.7534, 0.7251, 0.6301], ["N", 0.2133, 0.093, 0.3864], ["O", 0.8557, 0.9573, 0.1625], ["N", 0.1099, 0.1625, 0.6064], ["O", 0.0351, 0.7438, 0.9671], ["O", 0.5015, 0.2383, 0.1532], ["Ge", 0.4029, 0.3455, 0.8662], ["Ge", 0.9253, 0.0436, 0.8586], ["O", 0.3256, 0.6118, 0.2884], ["N", 0.0965, 0.9127, 0.1411], ["O", 0.3363, 0.5252, 0.5633], ["Ge", 0.2329, 0.1226, 0.539], ["Ge", 0.34, 0.9596, 0.9206], ["O", 0.6373, 0.6519, 0.4035], ["Ge", 0.7475, 0.0546, 0.1739], ["N", 0.1866, 0.672, 0.4781], ["N", 0.1727, 0.5044, 0.0819], ["N", 0.3082, 0.3241, 0.4572], ["Ge", 0.4967, 0.9608, 0.5317], ["Ge", 0.5728, 0.0059, 0.2981], ["O", 0.8962, 0.1123, 0.478], ["O", 0.6296, 0.7737, 0.81], ["Ge", 0.9032, 0.6032, 0.8687], ["Ge", 0.6906, 0.6605, 0.9014], ["Ge", 0.6694, 0.1098, 0.8771], ["Ge", 0.2939, 0.7186, 0.3848], ["O", 0.9928, 0.5526, 0.5048], ["Ge", 0.0919, 0.8783, 0.9882], ["N", 0.5766, 0.9012, 0.4156], ["O", 0.7314, 0.4818, 0.5848], ["Ge", 0.4483, 0.4836, 0.6468], ["Ge", 0.5245, 0.6513, 0.1301], ["Ge", 0.2321, 0.6187, 0.6099], ["O", 0.8096, 0.1755, 0.1183], ["Ge", 0.4979, 0.0962, 0.1018], ["O", 0.9521, 0.5995, 0.13], ["O", 0.3949, 0.6257, 0.0703], ["O", 0.8217, 0.7293, 0.8591], ["O", 0.1111, 0.507, 0.3058], ["N", 0.3105, 0.7274, 0.6859], ["O", 0.9019, 0.9295, 0.7693], ["N", 0.0133, 0.134, 0.2184], ["N", 0.5145, 0.0887, 0.6045], ["O", 0.556, 0.5351, 0.2094], ["N", 0.5339, 0.6081, 0.6321], ["N", 0.96, 0.3712, 0.147], ["O", 0.7973, 0.0668, 0.9248], ["O", 0.5236, 0.3673, 0.6087], ["Ge", 0.6494, 0.3717, 0.5311], ["N", 0.4321, 0.0491, 0.2695], ["O", 0.4336, 0.2314, 0.7824], ["Ge", 0.9944, 0.2107, 0.5213], ["Hf", 0.9943, 0.4596, 0.6425], ["O", 0.3733, 0.0409, 0.0337], ["O", 0.6116, 0.4132, 0.3968], ["O", 0.0891, 0.3659, 0.7609], ["Hf", 0.1798, 0.4756, 0.8574], ["O", 0.5178, 0.7626, 0.2282], ["O", 0.139, 0.5537, 0.6968], ["O", 0.833, 0.2791, 0.3269], ["O", 0.1773, 0.7087, 0.1372], ["O", 0.2434, 0.6294, 0.8918], ["N", 0.6975, 0.2295, 0.5251], ["O", 0.895, 0.5444, 0.7389], ["O", 0.3554, 0.9591, 0.4907], ["Ge", 0.552, 0.7613, 0.3691], ["Ge", 0.1306, 0.8116, 0.2407], ["O", 0.2692, 0.3526, 0.9194], ["N", 0.5786, 0.1624, 0.9776], ["Hf", 0.8299, 0.4822, 0.1199], ["N", 0.012, 0.006, 0.975], ["Ge", 0.319, 0.9892, 0.3449], ["O", 0.7212, 0.9901, 0.6181], ["Ge", 0.5226, 0.8769, 0.8053], ["Ge", 0.3894, 0.1275, 0.6902], ["Ge", 0.6621, 0.1244, 0.6282], ["Ge", 0.0691, 0.6101, 0.3987], ["N", 0.7046, 0.0807, 0.3202], ["O", 0.8008, 0.5573, 0.9656], ["O", 0.4252, 0.7325, 0.4604], ["O", 0.5077, 0.8538, 0.646], ["Ge", 0.1282, 0.1899, 0.3016], ["O", 0.1848, 0.299, 0.2193], ["O", 0.0604, 0.2695, 0.4032], ["Ge", 0.9858, 0.0157, 0.1279], ["Ge", 0.4434, 0.7218, 0.6152], ["O", 0.5054, 0.3881, 0.9578]]}, "structure_after_r2scan": {"lattice_angstrom": [[12.399, -0.159, -0.066], [-0.159, 11.83, -0.21], [-0.066, -0.21, 11.81]], "sites_fractional": [["Ge", 0.1094, 0.2006, 0.7658], ["O", 0.6369, 0.9654, 0.8359], ["O", 0.9662, 0.1532, 0.7687], ["O", 0.421, 0.0034, 0.8187], ["N", 0.2167, 0.8729, 0.9013], ["O", 0.6125, 0.6743, 0.0268], ["Ge", 0.0636, 0.6189, 0.0545], ["Ge", 0.8994, 0.2422, 0.2103], ["N", 0.3613, 0.3953, 0.2688], ["Ge", 0.7876, 0.1623, 0.4211], ["N", 0.6058, 0.9894, 0.1517], ["O", 0.0499, 0.736, 0.3259], ["Ge", 0.5872, 0.3015, 0.0564], ["Hf", 0.751, 0.8644, 0.7263], ["O", 0.7051, 0.383, 0.082], ["O", 0.7754, 0.5444, 0.2612], ["O", 0.0144, 0.5372, 0.9293], ["Ge", 0.2957, 0.7437, 0.8481], ["O", 0.4156, 0.474, 0.7815], ["O", 0.6823, 0.1932, 0.7682], ["Ge", 0.2719, 0.5906, 0.1447], ["Ge", 0.649, 0.5252, 0.3151], ["N", 0.2601, 0.8518, 0.3105], ["O", 0.9319, 0.3334, 0.5781], ["Ge", 0.0903, 0.4089, 0.1903], ["Ge", 0.68, 0.598, 0.6548], ["O", 0.6731, 0.5533, 0.7961], ["N", 0.4178, 0.8146, 0.9143], ["O", 0.7428, 0.7263, 0.6259], ["N", 0.2129, 0.0993, 0.3729], ["O", 0.8469, 0.948, 0.1456], ["N", 0.1196, 0.1866, 0.6031], ["O", 0.0199, 0.7391, 0.9555], ["O", 0.5125, 0.2422, 0.1697], ["Ge", 0.411, 0.3581, 0.8724], ["Ge", 0.922, 0.0424, 0.8481], ["O", 0.3172, 0.6184, 0.2836], ["N", 0.0837, 0.9057, 0.1342], ["O", 0.3335, 0.4943, 0.565], ["Ge", 0.2478, 0.1943, 0.5251], ["Ge", 0.3448, 0.9518, 0.9384], ["O", 0.6299, 0.6484, 0.4031], ["Ge", 0.7445, 0.045, 0.176], ["N", 0.1955, 0.6654, 0.4835], ["N", 0.1625, 0.4974, 0.081], ["N", 0.3862, 0.3556, 0.3467], ["Ge", 0.4883, 0.962, 0.5381], ["Ge", 0.5777, 0.9995, 0.3079], ["O", 0.9056, 0.1104, 0.4838], ["O", 0.6119, 0.7629, 0.8071], ["Ge", 0.9081, 0.6407, 0.881], ["Ge", 0.6864, 0.6615, 0.9015], ["Ge", 0.6726, 0.1099, 0.8873], ["Ge", 0.2913, 0.7258, 0.3876], ["O", 0.9948, 0.5612, 0.5086], ["Ge", 0.0892, 0.879, 0.9764], ["N", 0.5694, 0.8969, 0.4242], ["O", 0.7335, 0.4796, 0.582], ["Ge", 0.4545, 0.4713, 0.6406], ["Ge", 0.5168, 0.6391, 0.1263], ["Ge", 0.2416, 0.599, 0.6102], ["O", 0.7957, 0.1746, 0.127], ["Ge", 0.4986, 0.0956, 0.1206], ["O", 0.9559, 0.6082, 0.1423], ["O", 0.3888, 0.6099, 0.0657], ["O", 0.8042, 0.7506, 0.8672], ["O", 0.1127, 0.5034, 0.3085], ["N", 0.3205, 0.7078, 0.6939], ["O", 0.897, 0.9216, 0.7603], ["N", 0.9994, 0.1289, 0.2154], ["N", 0.5119, 0.09, 0.6171], ["O", 0.551, 0.524, 0.2061], ["N", 0.5349, 0.5998, 0.6164], ["N", 0.9511, 0.3713, 0.1515], ["O", 0.8043, 0.0759, 0.9231], ["O", 0.5291, 0.357, 0.5961], ["Ge", 0.6536, 0.3647, 0.5241], ["N", 0.4428, 0.0504, 0.2793], ["O", 0.4462, 0.2392, 0.7939], ["Ge", 0.0014, 0.2184, 0.5214], ["Hf", 0.9882, 0.4728, 0.6501], ["O", 0.3708, 0.0419, 0.0542], ["O", 0.6238, 0.4018, 0.385], ["O", 0.0658, 0.3667, 0.7721], ["Hf", 0.1628, 0.4683, 0.8694], ["O", 0.5103, 0.7547, 0.2278], ["O", 0.145, 0.5378, 0.6953], ["O", 0.8345, 0.2753, 0.339], ["O", 0.1771, 0.7093, 0.1246], ["O", 0.23, 0.6256, 0.897], ["N", 0.701, 0.2229, 0.5293], ["O", 0.907, 0.583, 0.7438], ["O", 0.354, 0.9605, 0.4906], ["Ge", 0.5443, 0.7549, 0.3717], ["Ge", 0.134, 0.8144, 0.2366], ["O", 0.2749, 0.3633, 0.9076], ["N", 0.5828, 0.1585, 0.9912], ["Hf", 0.8316, 0.4896, 0.1171], ["N", 0.0079, 0.003, 0.9659], ["Ge", 0.3198, 0.0005, 0.347], ["O", 0.7152, 0.9922, 0.6255], ["Ge", 0.5181, 0.8778, 0.8205], ["Ge", 0.3842, 0.1279, 0.7062], ["Ge", 0.6552, 0.1258, 0.6366], ["Ge", 0.0746, 0.6116, 0.4029], ["N", 0.7159, 0.0609, 0.3297], ["O", 0.8052, 0.5788, 0.9702], ["O", 0.4209, 0.7269, 0.463], ["O", 0.4997, 0.8547, 0.6535], ["Ge", 0.1224, 0.1813, 0.2918], ["O", 0.1711, 0.2901, 0.2031], ["O", 0.0613, 0.2698, 0.3951], ["Ge", 0.9755, 0.0082, 0.1205], ["Ge", 0.4481, 0.7153, 0.6219], ["O", 0.5013, 0.3928, 0.9825]]}, "notes_on_the_results": {"known_limit": "Against 12 measured cases on GaN and SiC, ten of this method's conduction edges were within about 0.8 eV, as often high as low. MgO's was about 3 eV too low, and that of an oxide of Al and Ti 1.5 eV too high. So a change in the barrier for electrons between insulators was no better than predicting none. "}, "run_times": ["r²SCAN and HSE06 on the channel's crystal in our DFT code (8 atoms): 8 s on 16 vCPUs (Intel Xeon).", "melt, quench and vibrations of the glass with PET-MAD, 6 runs (115 atoms): 2,182 to 2,386 s each on 4 vCPUs (AMD EPYC).", "r²SCAN relaxation of the glass in our DFT code, 6 runs (115 atoms): 84 to 651 s each on 16 vCPUs (AMD EPYC, Intel Xeon).", "levels of the glass in our DFT code, once with HSE06 and twice with dielectric-dependent PBE0, 6 runs (115 atoms): 529 to 920 s each on 16 vCPUs (AMD EPYC, Intel Xeon).", "melt and quench of the insulator on the channel with PET-MAD, 10 runs (288 atoms): 850 to 1,805 s each on 16 vCPUs (AMD EPYC, Intel Xeon).", "r²SCAN relaxation of the stack in our DFT code, 10 runs (384 atoms): 177 to 505 s each on 16 vCPUs (AMD EPYC)."]}